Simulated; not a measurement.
{"formula": "BiScO4", "space_group": "P2/c", "property": "surface energy and band edges", "of": {"face": "(1 1 -1)", "termination": "O, with O at 0.89 Å beneath it as cut"}, "method": {"name": "r²SCAN on a slab, with HSE06 for the band edges that are marked so", "program": "dft"}, "notes": ["The cut isn't flat, but goes round some atoms.", "The cut breaks 12.2 Bi–O (2.12 to 2.18 Å) and 4.1 Sc–O (2.13 Å) bonds per nm², for the two new faces together.", "The slab is bare and stoichiometric. A learned potential (PET-OMat) chose its cut and starting positions, from which r²SCAN relaxed it, with its middle held.", "The values leave out spin–orbit coupling.", "The remaining notes are on the crystal's structure and ground state.", "The gap in r²SCAN is typically 20 to 30% too narrow, by our tests."], "caution": "Some of these results are doubtful; see the notes after them.", "values": {"surface_energy_J_per_m2": null, "ionisation_energy_eV": null, "electron_affinity_eV": null}, "structure": {"cell": {"a": 4.903, "b": 5.804, "c": 5.324, "beta": 91.31}, "sites": [["Bi", "2e", 0, 0.1751, 0.25], ["Sc", "2f", 0.5, 0.6643, 0.25], ["O", "4g", 0.2291, 0.1057, 0.9253], ["O", "4g", 0.2723, 0.3964, 0.4205]], "relaxed_in": "r²SCAN", "starting_structure": "a calculated one from the Open Quantum Materials Database", "slab": {"atoms": 144, "thickness_A": 18.5, "surface_cell": {"a": 7.15, "b": 13.72, "gamma": 87.5}}}, "ground_state": {"method": "r²SCAN", "program": "dft", "energy_above_hull_meV_per_atom": 23, "magnetic_order": "none"}, "notes_on_the_results": {"notes": ["Relaxing forms new O–O bonds of 1.34 Å, as in O₂ or its anion, but the run has none of the spin that those have. So its figures are unreliable, and none is given as a value."], "on_the_method": {"known_error": "None applies, since it gives no value."}}, "run_times": {"this_property": ["The learned potential PET-OMat, first guess at the structure, which DFT may not use (12 atoms): 7 s on 4 vCPUs (AMD EPYC).", "The learned potential PET-OMat, screening and relaxations of candidate slabs, 3 runs (at most 128 atoms): from 86 s (1 face) to 7.7 min (13 faces) on 16 vCPUs (AMD EPYC), summing to 11 min.", "r²SCAN relaxation in a fixed cell (96 atoms, 6 k-points, cell with vacuum, 15 steps): 8 s on one H100 GPU.", "r²SCAN relaxation in a fixed cell, 2 runs (cell with vacuum): 13 s (24 atoms, 16 k-points, 5 steps) and 2.7 min (96 atoms, 18 k-points, 9 steps) on 16 vCPUs (AMD EPYC).", "r²SCAN single point (96 atoms, 32 k-points, cell with vacuum): 7 s on one H100 GPU.", "r²SCAN single point (24 atoms, 672 k-points): 52 s on 16 vCPUs (AMD EPYC).", "r²SCAN single point, 2 runs: 12 s (24 atoms, 20 k-points, cell with vacuum) and 15 s (12 atoms, 100 k-points) on 4 vCPUs.", "r²SCAN relaxation in a fixed cell, 6 runs (cell with vacuum): from 12 s (24 atoms, 16 k-points, 5 steps) to 12 min (144 atoms, 18 k-points, 10 steps) on 16 vCPUs, summing to 14 min.", "r²SCAN single point, 6 runs (cell with vacuum): from 15 s (36 atoms, 20 k-points) to 9.2 min (144 atoms, 32 k-points) on 16 vCPUs (Intel Xeon), summing to 11 min.", "r²SCAN single point, 6 runs: from 8 s (12 atoms, 210 k-points) to 50 s (24 atoms, 20 k-points, cell with vacuum) on 4 vCPUs, summing to 2.6 min.", "r²SCAN single point with band energies, 4 runs (cell with vacuum): from 44 s (36 atoms, 20 k-points, bands at 38 k-points) to 10 min (144 atoms, 32 k-points, bands at 17 k-points) on 16 vCPUs (Intel Xeon), summing to 13 min.", "r²SCAN single point with band energies (12 atoms, 60 k-points, bands at 1 k-point): 17 s on 4 vCPUs (Intel Xeon).", "HSE06 single point with band energies (12 atoms, 60 k-points, bands at 2 k-points): 19 s on 16 vCPUs (Intel Xeon).", "HSE06 single point, 4 runs (cell with vacuum): from 34 s (24 atoms, 9 k-points) to 32 min (96 atoms, 6 k-points) on 16 vCPUs (Intel Xeon), summing to 34 min.", "r²SCAN single point with band energies (12 atoms, 54 k-points, bands at 1 k-point): 12 s on 4 vCPUs (Intel Xeon Platinum 8259CL).", "Together these used 23 vCPU-hours and 15 s of an H100.", "These runs were for 4 cuts of its faces together."]}}